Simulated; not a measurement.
{"formula": "Sr3Lu4O9", "space_group": "R3", "property": "large polarons", "method": {"name": "r²SCAN, by Fröhlich's model and Feynman's solution of it, from the band masses, the Born charges and the vibrations at Γ", "program": "dft", "known_error": "In our tests on six simple semiconductors and halides, the electrons' coupling lay within 20% of the value that follows from measurements in five (listed by Devreese, arXiv:cond-mat/0004497) and was half of it in CuCl (whose measured phonon we took from memory), and holes, edges of d or f bands and compounds of Pb, Bi or Po weren't tested."}, "notes": ["r²SCAN puts lutetium's filled 4f level too high, which may make the holes too heavy. In our tests on 66 wide-gap oxides of Lu, their conductivity mass in r²SCAN was typically 1.5 times that on HSE06's bands, and in 20 it was over twice that.", "Masses are in electron masses, at the polar phonons' energy from each band edge, and α is the Fröhlich coupling. The model leaves out short-range forces, which can trap a carrier whatever its α.", "The remaining notes are on the crystal's structure and ground state.", "The gap in r²SCAN is typically 20 to 30% too narrow, by our tests."], "values": {"electron_frohlich_coupling": 2.09, "electron_polaron_binding_meV": 126, "electron_polaron_mass_m_e": 0.65, "hole_frohlich_coupling": 4.84, "hole_polaron_binding_meV": 308, "hole_polaron_mass_m_e": null, "mean_longitudinal_polar_phonon_meV": 59}, "structure": {"cell": {"a": 5.862, "c": 24.71}, "sites": [["Sr", "3a", 0, 0, 0], ["Sr", "3a", 0, 0, 0.1704], ["Sr", "3a", 0, 0, 0.568], ["Lu", "3a", 0, 0, 0.3047], ["Lu", "3a", 0, 0, 0.4296], ["Lu", "3a", 0, 0, 0.743], ["Lu", "3a", 0, 0, 0.8685], ["O", "9b", 0.0218, 0.6133, 0.0351], ["O", "9b", 0.0821, 0.3449, 0.4775], ["O", "9b", 0.0875, 0.7491, 0.9188]], "relaxed_in": "r²SCAN", "starting_structure": "a guess, made by putting other elements into another crystal's structure, and relaxing or resizing it with learned potentials"}, "ground_state": {"method": "r²SCAN", "program": "dft", "energy_above_hull_meV_per_atom": 53, "magnetic_order": "none"}, "notes_on_the_results": {"notes": ["ε∞ is 3.73 and ε₀ is 16.1, and 1/ε∞ − 1/ε₀, as a mean over directions, is 0.205. The longitudinal polar modes that screen most lie between 36 and 77 meV.", "Electrons, at Γ: the conductivity mass is 0.44, and α uses ⟨√m⟩² = 0.43. Summed over the polar modes, α is 2.09, and with a mean phonon of 59 meV the length √(ħ/2mω) is 12.3 Å. The polaron is bound by 126 meV, and its mass is 0.65.", "Holes, at Γ: the conductivity mass is 2.4, and α uses ⟨√m⟩² = 2.4. Summed over the polar modes, α is 4.84, and with a mean phonon of 59 meV the length √(ħ/2mω) is 5.2 Å. The polaron is bound by 308 meV, and its mass is 15. With the band's anisotropy, the coupling adds to the polaron's mass, to first order, as α = 7.33 would in a round band. By direction and band, the masses run from about 0.56 to 6.3 or more, so one mass stands for them only roughly. The polaron's mass counts as no value, since at so strong a coupling it rises steeply with any error in α, and the carrier may trap itself.", "Each band within 0.12 eV of an edge is calculated out to 0.4 Å⁻¹ from it, and interpolated smoothly between the calculated directions. The conductivity mass is from the carriers' mean squared speed in those bands, by Boltzmann's weights. Their kT is set to two fifths of the phonons' energy, so that a parabolic band's current would be carried at that energy.", "For the coupling and the range of masses, a band is taken as a parabola in each direction, which understates α and the polaron's mass where it flattens further out. Where it doesn't reach the phonons' energy, the parabola is fitted where it comes nearest to that, and is rough. In the coupling, a split-off band counts by its Boltzmann factor at 300 K, or is left out if it's over 0.04 eV away and flat in some direction. A polaron's mass is the conductivity mass times the factor that Feynman's whole solution gives for the ellipsoid that best fits its band."]}, "run_times": {"this_property": ["r²SCAN DFPT Γ-point phonons, permittivity and Born charges with their ground state (16 atoms, 49 k-points, further k-points of its own for the field's response): 47 s on 16 vCPUs (AMD EPYC).", "r²SCAN single point with band energies (16 atoms, 49 k-points, bands at 77 k-points): 20 s on 16 vCPUs (AMD EPYC).", "Together these used 18 vCPU-minutes."]}}